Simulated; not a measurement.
{"formula": "Pt8Cu2Sb", "space_group": "C2/m", "property": "relaxed structure and formation energy", "method": {"name": "r²SCAN", "program": "our DFT code", "known_error": "On alloys and other crystals with few anions or none in our tests, it missed measured formation enthalpies by 0.05 eV per atom and volumes by 1.5% on average. Its competing phases and elements may have used any of our builds. Put on one zero, their energies agreed within 0.13 meV per atom in nine of ten, but about one magnetic run in fifty ended in another state."}, "notes": ["A learned potential took the relaxation's first steps, and DFT finished it. No distortion of lower symmetry was looked for, except any that an order of spins or orbitals brings, so the crystal may be unstable against one.", "The values with spin–orbit coupling rest on a further run, with no atom moved. All the others leave it out. In our tests on six compounds, our DFT code and VASP differed by 0.01 eV per atom on average in the coupling's effect on the formation energy.", "The hull is built from a list of measured and predicted phases of these elements, in the same method. Most of those were relaxed by a learned potential and then loosely by DFT, which in a few left the potential's cell as it was.", "In our tests the cohesive energies of 22 transition metals missed by 0.4 eV per atom on average, and a compound carries its elements' errors in proportion.", "The states at the Fermi level are averaged over about 0.1 eV.", "A label such as Pt1 counts that element's sites, in the structure's order.", "The formation energy is relative to fcc Pt, fcc Cu and rhombohedral Sb.", "Our list of phases has no other structure of this formula, so none was compared."], "values": {"formation_energy_eV_per_atom": -0.115, "energy_above_hull_meV_per_atom": 80, "cohesive_energy_eV_per_atom": 5.19, "band_gap_eV": 0.0, "states_at_fermi_level_per_eV_per_atom": 0.79, "unenhanced_sommerfeld_coefficient_mJ_per_K2_per_mol_of_atoms": 1.86, "density_g_per_cm3": 18.04, "volume_Å3_per_atom": 15.15, "magnetic_order": "none", "formation_energy_with_spin_orbit_eV_per_atom": -0.093, "band_gap_with_spin_orbit_eV": 0.0, "states_at_fermi_level_with_spin_orbit_per_eV_per_atom": 0.78, "dimensions_of_bonding": 3, "is_polar": false, "nearest_neighbours_Å": {"Pt–Cu": 2.6, "Pt–Sb": 2.73}, "neighbours": {"Pt1": "3 Cu (1 at 2.69 and 2 at 2.75 Å), 8 Pt at 2.73 to 2.88 Å and 1 Sb at 2.77 Å [cuboctahedron]", "Pt2": "3 Cu (1 at 2.69 and 2 at 2.82 Å), 8 Pt at 2.70 to 2.79 Å and 1 Sb at 2.73 Å [cuboctahedron]", "Pt3": "3 Cu (1 at 2.60 and 2 at 2.69 Å), 7 Pt at 2.70 to 2.89 Å and 2 Sb at 2.91 Å [cuboctahedron]", "Pt4": "1 Cu at 2.68 Å, 9 Pt at 2.76 to 2.89 Å and 2 Sb at 2.81 Å [cuboctahedron]", "Cu": "10 Pt at 2.60 to 2.82 Å and 2 Cu at 2.80 Å [cuboctahedron]", "Sb": "12 Pt at 2.73 to 2.91 Å [cuboctahedron]"}, "shortest_distances_of_other_pairs_Å": {"Cu–Sb": 3.91}, "lowest_mixture_of_other_formulas": [{"formula": "Pt3Cu", "space_group": "Cmmm", "share_of_atoms": 0.727, "formation_energy_eV_per_atom": -0.141, "structure_is_from": "Alexandria"}, {"formula": "Pt5Sb2", "space_group": "Cmcm", "share_of_atoms": 0.159, "formation_energy_eV_per_atom": -0.302, "structure_is_by_analogy": true}, {"formula": "Pt3Sb2", "space_group": "R32", "share_of_atoms": 0.114, "formation_energy_eV_per_atom": -0.387, "structure_is_from": "our own calculations"}], "energy_above_that_mixture_meV_per_atom": 80}, "structure": {"cell": {"a": 14.043, "b": 4.011, "c": 6.122, "beta": 104.91}, "sites": [["Pt", "4i", 0.0958, 0, 0.4559], ["Pt", "4i", 0.1824, 0, 0.919], ["Pt", "4i", 0.3536, 0, 0.7954], ["Pt", "4i", 0.4505, 0, 0.2735], ["Cu", "4i", 0.2732, 0, 0.3625], ["Sb", "2a", 0, 0, 0]], "relaxed_in": "r²SCAN", "before_relaxation": {"source": "a calculated one from the Alexandria database", "space_group": "C2/m", "cell": {"a": 14.178, "b": 4.044, "c": 6.184, "beta": 104.67}, "sites": [["Pt", "4i", 0.0954, 0, 0.4567], ["Pt", "4i", 0.1825, 0, 0.919], ["Pt", "4i", 0.3539, 0, 0.7956], ["Pt", "4i", 0.4511, 0, 0.2734], ["Cu", "4i", 0.2733, 0, 0.3623], ["Sb", "2a", 0, 0, 0]]}}, "notes_on_the_results": {"notes": ["No lower state came from starting with parallel or opposed spins."]}, "run_times": {"relaxation_and_ground_state": ["The learned potential PET-MAD, first guess at the structure, which DFT may not use (11 atoms): 12 s on 4 vCPUs (Intel Xeon).", "Our DFT code, r²SCAN single point, 2 runs (11 atoms): 21 s (72 k-points, spin-polarised) and 23 s (200 k-points, light settings) on 4 vCPUs (Intel Xeon).", "Our DFT code, r²SCAN single point, 11 runs (11 atoms): from 6 s to 16 s (both of those: 200 k-points, spin-polarised, light settings) on 16 vCPUs, summing to 98 s.", "Our DFT code, r²SCAN relaxation (11 atoms, 240 k-points, 6 steps): 11 s on 16 vCPUs (AMD EPYC).", "Our DFT code, r²SCAN single point with band energies (11 atoms, 315 k-points, bands at 398 k-points): 12 s on 16 vCPUs (AMD EPYC).", "Our DFT code, r²SCAN single point with density of states (11 atoms, 135 k-points, 1,080-point k-mesh for the density of states): 8 s on 16 vCPUs (AMD EPYC).", "Our DFT code, r²SCAN+SOC single point with density of states (11 atoms, 135 k-points, 1,080-point k-mesh for the density of states): 34 s on 16 vCPUs (AMD EPYC).", "Together these used 47 vCPU-minutes."]}}